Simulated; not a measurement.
{"formula": "FrAuBr2Cl", "space_group": "I4/mmm", "property": "relaxed structure and formation energy", "method": {"name": "r²SCAN+rVV10", "program": "dft", "known_error": "On compounds with a large volume per atom in our tests, it missed measured formation enthalpies by 0.06 eV per atom and volumes by 1.7% on average."}, "notes": ["A learned potential took the relaxation's first steps, and DFT finished it. No distortion of lower symmetry was looked for, except any that an order of spins or orbitals brings, so the crystal may be unstable against one.", "The values with spin–orbit coupling rest on a further run, with no atom moved. All the others leave it out.", "The hull is built from a list of measured and predicted phases of these elements, in the same method. Most of those were relaxed by a learned potential and then loosely by DFT, which in a few left the potential's cell as it was.", "A label such as Au1 counts that element's sites, in the structure's order.", "Our list of phases has no other structure of this formula, so none was compared.", "Nearly all the compounds of Fr from which the hull is built are copies of like elements' compounds, so a missing competing phase is likelier than usual.", "Francium has no stable isotope, so this crystal is radioactive."], "caution": "Some of these results are doubtful; see the notes after them.", "values": {"formation_energy_eV_per_atom": -1.11, "energy_above_hull_meV_per_atom": 0, "band_gap_eV": 0.51, "gap_is_direct": false, "least_direct_gap_eV": 0.54, "density_g_per_cm3": 6.28, "volume_Å3_per_atom": 32.51, "magnetic_order": "none", "formation_energy_with_spin_orbit_eV_per_atom": -1.105, "band_gap_with_spin_orbit_eV": 0.48, "least_direct_gap_with_spin_orbit_eV": 0.5, "dimensions_of_bonding": 3, "is_polar": false, "nearest_neighbours_Å": {"Au–Cl": 2.32, "Au–Br": 2.49, "Fr–Cl": 3.87}, "neighbours": {"Fr": "4 Cl at 3.87 Å and 8 Br at 3.87 Å [FrCl₄Br₈ cuboctahedron]", "Au1": "4 Br at 2.49 Å and 2 Cl at 3.19 Å [AuBr₄ square]", "Au2": "2 Cl at 2.32 Å (180° apart) and 4 Br at 2.95 Å", "Br": "2 Au at 2.49 and 2.95 Å (180° apart) and 4 Fr at 3.87 Å", "Cl": "2 Au at 2.32 and 3.19 Å (180° apart) and 4 Fr at 3.87 Å"}, "lowest_mixture_of_other_formulas": [{"formula": "FrAuBr3", "space_group": "I4/mmm", "share_of_atoms": 0.667, "formation_energy_eV_per_atom": -1.01, "structure_is_by_analogy": true}, {"formula": "FrAuCl3", "space_group": "I4/mmm", "share_of_atoms": 0.333, "formation_energy_eV_per_atom": -1.301, "structure_is_by_analogy": true}], "energy_above_that_mixture_meV_per_atom": -3}, "structure": {"cell": {"a": 7.685, "c": 11.01}, "sites": [["Fr", "4d", 0, 0.5, 0.25], ["Au", "2a", 0, 0, 0], ["Au", "2b", 0, 0, 0.5], ["Br", "8h", 0.2289, 0.2289, 0], ["Cl", "4e", 0, 0, 0.2895]], "relaxed_in": "r²SCAN+rVV10", "before_relaxation": {"source": "a guess, made by putting other elements into another crystal's structure, with its cell estimated from like compounds, by learned potentials and a fit to DFT's volumes", "space_group": "I4/mmm", "cell": {"a": 7.821, "c": 11.307}, "sites": [["Fr", "4d", 0, 0.5, 0.25], ["Au", "2a", 0, 0, 0], ["Au", "2b", 0, 0, 0.5], ["Br", "8h", 0.2283, 0.2283, 0], ["Cl", "4e", 0, 0, 0.2927]]}}, "notes_on_the_results": {"notes": ["With a gap as narrow as this crystal's, r²SCAN+rVV10 can put the wrong valley lowest, as it does in Ge.", "Through its 4 Br and 2 Cl, each Au shares corners with 6 Au (Au–Br/Cl–Au 180°). That count leaves out Fr.", "The formation energy is relative to bcc Fr (a calculated form, as the solid has never been made), fcc Au, solid Br₂ and Cl₂ molecules.", "The relaxed crystal is itself among the listed phases, one built by analogy with a form of CsAuBr₂Cl.", "No moments survive from a start with parallel spins.", "The band gap is indirect, from a point near k = (0.42, 0, 0.02) to a point near k = (0.49, 0, 0.08). At their nearest, the two edges' k-points lie 0.07 Å⁻¹ apart. The least direct gap lies at a point near k = (0.46, 0, 0.04). Here k is in the reciprocal axes of the conventional cell.", "Spin–orbit coupling changes the gap by at most a third, and on average narrows the direct gaps by under a third of the least one, so the bands are taken not to be inverted by it.", "In our tests on compounds of Rh, Ir, Pd, Pt or Au with oxygen or a halogen, so narrow a gap in r²SCAN+rVV10 was typically 45 to 65% narrower than HSE06's, which may itself be too wide."]}, "run_times": {"relaxation_and_ground_state": ["The learned potential PET-MAD, first guess at the structure, which DFT may not use (10 atoms): 10 s on 4 vCPUs (Intel Xeon).", "r²SCAN+rVV10 single point, 4 runs (10 atoms): from 35 s (75 k-points) to 74 s (128 k-points) on 4 vCPUs (Intel Xeon), summing to 4.2 min.", "r²SCAN+rVV10 relaxation (10 atoms, 75 k-points, 5 steps): 37 s on 16 vCPUs (Intel Xeon).", "r²SCAN+rVV10 single point with band energies, 2 runs (10 atoms, 75 k-points): 13 s (bands at 44 k-points) and 19 s (bands at 60 k-points) on 16 vCPUs (Intel Xeon).", "r²SCAN+rVV10 single point with band energies, 2 runs (10 atoms, 75 k-points): 45 s (bands at 22 k-points) and 80 s (bands at 28 k-points) on 4 vCPUs (Intel Xeon).", "r²SCAN+rVV10+SOC single point with band energies, 2 runs (10 atoms, 75 k-points): 74 s (bands at 12 k-points) and 3.9 min (with a search for the band edges over many further k-points) on 16 vCPUs (Intel Xeon).", "Together these used 2.1 vCPU-hours."]}}